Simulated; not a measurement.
{"step": "Si–Si + H₂O → Si–OH + H–Si", "site": "a vacancy of O", "place": "0.8 Å into the amorphous SiO₂ from interface 1, the upper (001) face of Si under SiO₂", "stack": "HfO₂/SiO₂ on Si(001) (model 2)", "series": ["the step Si–Si + H₂O → Si–OH + H–Si, at the O vacancy of amorphous SiO₂ in a stack of HfO₂/SiO₂ on Si(001) (model 2), by its depth at interface 1, the upper (001) face of Si under SiO₂"], "model": "The clean cell has 289 atoms and is 10.9 × 10.9 Å in the plane. It repeats 16 Å of Si, 6 Å of amorphous SiO₂, 11 Å of amorphous HfO₂ and 6 Å of amorphous SiO₂, with no vacuum. The cell is a periodic stack of 16 Å of Si(001), at its own r²SCAN lattice in the plane, and 11 Å of amorphous HfO₂, of about 9.3 g/cm³, with 6 Å of amorphous SiO₂ between them on each side. The channel's two faces have 24 Si–O and 4 Si–H bonds, and 2 Si–Si between their own atoms. The film has just enough oxygen to close every shell. The learned potentials NEP89 and PET-MAD melted the film and cooled it over about 160 ps, with restraints that kept the faces' chosen bonds, the layers and a small dipole, and kept it from crystallising. It was chosen from several such quenches for a clean gap and a weak field in the channel, in r²SCAN. r²SCAN made and undid 48 defects in it, to let it settle, and relaxed its atoms and its period. A real interface has many local structures, and this is only one model. The disorder of so small a cell leaves a built-in field of about 0.6 V/nm in the film, in HSE06, which shifts its levels with depth.", "method": "Plane-wave PAW DFT in our DFT code, with waves that fade out about a cutoff of 510 eV and end at 561, the one k-point (¼, ¼, ¼) and 0.01 eV of Gaussian smearing. A model of springs sketched routes for this step, with its possible partners and the sides from which they meet. A learned potential followed those, and proposed 2 routes. The meta-GGA r²SCAN took a single point at each one's top, and relaxed the ends of each, with all atoms free in a fixed lattice. It ran a climbing-image nudged elastic band of five inner images on 2 of them, and the one with about the lowest top is given, with a preference for the named bonds and for low ends. The screened hybrid HSE06 then relaxed that route's ends and band again. The values in the double range-separated hybrid HISS are single points on HSE06's structures. The values in r²SCAN+rVV10 and the GGA RPBE are single points on r²SCAN's structures. The periodic images of each stage's fitted dipole are removed by this study's own model of layered dielectrics. Every functional's start, top and end were solved with a search for lower electronic states. This is one step at one site of one model, and another mechanism can be lower. The energies have no vibrations, tunnelling or temperature.", "known_errors": "Against 10 measured activation energies of H₂'s reaction with dangling bonds and of the H's loss, with zero-point terms, HSE06 was 0.35 eV off on average (16% of their size). That missed our marks, but beat predicting no change between like cases. The others' mean misses were: HISS 0.36 eV (17%), r²SCAN 0.39 eV (18%). At the Si and Ge of a channel, its barriers counted from H₂ in the gas were on average 0.33 eV too low (21%), and its energies to free an H atom 0.48 eV too high (18%). Some of the measured barriers count from H₂ dissolved in the oxide, which could move that first error by 0.1 eV (6%) either way. Those are all in Si, SiGe, SiC or SiO₂, and no other material's, passivant's or step's energy was checked. In 162 cases drawn at random, a wider search from another seed found a top over 0.1 eV lower in r²SCAN for 11, by up to 1.05 eV (65% of its barrier). In 124 cases, VASP's r²SCAN barrier on the same structures differed by 0.01 eV on average (0.9%). A site alone was relaxed once from the clean stack's structure, with no search for lower forms. ", "conventions": "The reaction energy is the end's less the start's. Each is this route's own local minimum, with the reactants or the products side by side, and their lowest form can lie well under it. Atoms keep their numbers in the clean stack, but for added ones and the site's own H, which follow those, and z runs across the layers. Each near atom is given in one periodic image, so a bond may cross the cell's edge. An IAO charge is an atom's charge in our DFT code's intrinsic atomic orbitals.", "bonds_in_HSE06": {"broken": ["Si93–Si196", "O290–H292"], "formed": ["Si93–H292", "Si196–O290"]}, "barrier_eV": {"HSE06": 1.06, "HISS": 1.04, "r²SCAN": 1.08, "r²SCAN+rVV10": 1.07, "RPBE": 1.25}, "reverse_barrier_eV": {"HSE06": 2.75, "HISS": 2.98, "r²SCAN": 2.8, "r²SCAN+rVV10": 2.77, "RPBE": 2.6}, "reaction_energy_eV": {"HSE06": -1.69, "HISS": -1.94, "r²SCAN": -1.73, "r²SCAN+rVV10": -1.7, "RPBE": -1.35}, "eV over the neutral site alone and H₂O in the gas": {"start": {"HSE06": 0.05, "HISS": 0.01, "r²SCAN": -0.19, "r²SCAN+rVV10": -0.41, "RPBE": 0.43}, "top": {"HSE06": 1.11, "HISS": 1.04, "r²SCAN": 0.89, "r²SCAN+rVV10": 0.66, "RPBE": 1.69}, "end": {"HSE06": -1.63, "HISS": -1.93, "r²SCAN": -1.91, "r²SCAN+rVV10": -2.1, "RPBE": -0.91}}, "agreement_of_the_functionals": {"spread_of_the_barrier": "0.21 eV, or 20% of HSE06's barrier", "all_give_the_reaction_energy_one_sign": true}, "paths": {"HSE06": {"distance_along_it_angstrom": [0.0, 1.85, 4.0, 6.3, 8.79, 10.59, 12.88], "uncorrected_energy_eV": [0.0, 0.17, 0.05, 0.27, 0.61, 1.11, -1.68], "lengths_angstrom": {"Si93–Si196": [2.57, 2.56, 2.57, 2.63, 3.4, 3.7, 3.7], "Si93–H292": [4.84, 3.59, 3.75, 2.67, 2.23, 2.0, 1.47], "Si196–O290": [3.56, 3.68, 3.37, 2.5, 1.68, 1.76, 1.63], "O290–H292": [0.96, 0.96, 0.96, 0.96, 1.54, 1.0, 2.46]}}, "r²SCAN": {"distance_along_it_angstrom": [0.0, 1.26, 2.97, 4.51, 6.32, 7.58, 8.89], "uncorrected_energy_eV": [0.0, 0.14, 0.27, 0.69, 1.12, -0.61, -1.73], "lengths_angstrom": {"Si93–Si196": [2.58, 2.59, 2.64, 2.83, 3.69, 3.78, 3.71], "Si93–H292": [4.77, 4.17, 3.5, 2.7, 2.05, 1.46, 1.47], "Si196–O290": [3.52, 3.41, 2.66, 2.09, 1.77, 1.64, 1.63], "O290–H292": [0.97, 0.96, 0.97, 0.97, 1.0, 1.85, 2.48]}}}, "hydrogen's_vibrations_in_r²SCAN": {"moving_atoms_with_all_others_held": ["H292"], "harmonic_modes_per_cm": {"start": [576, 1168, 3582], "top": [309, 1122, 2892], "end": [689, 842, 2247]}, "note": "The top's unstable mode needs atoms that are held here, so it isn't among these, and the top's zero-point term keeps a mode too many.", "zero_point_energy_to_add_eV": {"barrier": {"H": -0.062, "D": -0.044}, "reverse_barrier": {"H": 0.034, "D": 0.024}, "reaction_energy": {"H": -0.096, "D": -0.068}}}, "rates": {"about": "Estimates as (kT/h) exp(−barrier/kT), with any zero-point term above, and with no entropy or tunnelling. They are for atoms that already lie as at that end, so the supply of a reactant isn't in them. A barrier under 0.15 eV has none, nor has a path with no top between its ends, or an end that is held or that lies over a dip. The isotope ratio is from the harmonic partition functions of the modes above. An error of 0.1 eV is a factor of 18 at 125 °C, and of 6 at 400 °C.", "forward at 125 °C": {"log10_per_second": {"HSE06": 0.3, "HISS": 0.5, "r²SCAN": 0.0, "r²SCAN+rVV10": 0.2, "RPBE": -2.1}, "spread_in_decades": 2.6, "rate_over_that_with_D_for_every_moving_H": 1.6}, "forward at 400 °C": {"log10_per_second": {"HSE06": 5.7, "HISS": 5.8, "r²SCAN": 5.5, "r²SCAN+rVV10": 5.6, "RPBE": 4.3}, "spread_in_decades": 1.5, "rate_over_that_with_D_for_every_moving_H": 1.3}, "reverse at 125 °C": {"log10_per_second": {"HSE06": -22.3, "HISS": -25.2, "r²SCAN": -23.0, "r²SCAN+rVV10": -22.6, "RPBE": -20.4}, "spread_in_decades": 4.8, "rate_over_that_with_D_for_every_moving_H": 0.7}, "reverse at 400 °C": {"log10_per_second": {"HSE06": -7.7, "HISS": -9.4, "r²SCAN": -8.1, "r²SCAN+rVV10": -7.8, "RPBE": -6.6}, "spread_in_decades": 2.8, "rate_over_that_with_D_for_every_moving_H": 0.8}}, "electrons_in_HSE06": {"gap of Si, eV": 1.13, "start": {"iao_charges": {"O290": -0.78, "H291": 0.38, "H292": 0.38, "Si196": 1.44, "Si93": 0.46}}, "top": {"iao_charges": {"O290": -0.65, "H291": 0.42, "H292": 0.37, "Si196": 1.83, "Si93": 0.05}, "localised orbitals over the valence edge of Si": [{"eV": 0.37, "spin": "both", "filling": 1.0, "largest_shares": {"Si93": 0.37, "Si82": 0.1, "Si87": 0.06, "H292": 0.06}}]}, "end": {"iao_charges": {"O290": -0.85, "H291": 0.4, "H292": -0.14, "Si196": 1.82, "Si93": 0.7}}}, "ends_in_HSE06": {"start": [{"atom": "O290", "bonds_angstrom": {"H291": 0.959, "H292": 0.965}, "bond_angles_degrees": [104.9]}, {"atom": "H291", "bonds_angstrom": {"O290": 0.959}}, {"atom": "H292", "bonds_angstrom": {"O290": 0.965}}, {"atom": "Si196", "bonds_angstrom": {"O101": 1.63, "O229": 1.649, "O136": 1.658, "Si93": 2.571}, "bond_angles_degrees": [97.5, 97.5, 102.1, 110.7, 119.9, 129.9]}, {"atom": "Si93", "bonds_angstrom": {"O98": 1.668, "Si82": 2.372, "Si87": 2.498, "Si196": 2.571}, "bond_angles_degrees": [95.9, 97.8, 100.7, 108.3, 112.1, 140.2]}], "end": [{"atom": "O290", "bonds_angstrom": {"H291": 0.958, "Si196": 1.628}, "bond_angles_degrees": [117.4]}, {"atom": "H291", "bonds_angstrom": {"O290": 0.958}}, {"atom": "H292", "bonds_angstrom": {"Si93": 1.473}}, {"atom": "Si196", "bonds_angstrom": {"O101": 1.611, "O290": 1.628, "O229": 1.644, "O136": 1.645}, "bond_angles_degrees": [99.2, 106.2, 106.3, 109.9, 116.3, 118.3]}, {"atom": "Si93", "bonds_angstrom": {"H292": 1.473, "O98": 1.668, "Si87": 2.326, "Si82": 2.346}, "bond_angles_degrees": [101.0, 106.8, 109.4, 111.9, 112.9, 113.9]}]}, "near_atoms_in_HSE06_angstrom": {"start": {"H292": [-2.63, -1.25, 2.22], "O290": [-2.1, -0.78, 1.56], "H291": [-1.56, -1.46, 1.15], "Si93": [1.0, -0.37, -0.86], "O98": [-0.02, -1.66, -0.57], "Si196": [0.76, 1.3, 1.08], "Si82": [0.16, 1.07, -2.54], "O101": [-0.07, 2.44, 0.27], "O253": [0.47, -1.14, 2.75], "Si90": [-0.48, 2.94, -1.27], "O229": [2.23, 1.65, 1.73], "Si92": [-1.02, -2.81, -1.21], "O136": [-0.21, 1.23, 2.42], "H100": [-3.52, 0.25, -0.08], "Si270": [-0.2, 0.1, 3.53], "O103": [-1.75, -3.54, 0.06], "Si74": [-1.24, -0.28, -3.86], "O255": [3.76, -0.48, 1.79], "Si131": [0.95, -2.58, 3.24], "O241": [0.04, -3.65, 2.44], "Si146": [3.79, 1.16, 1.72], "Si87": [2.77, -1.48, -2.22], "O165": [2.52, -2.66, 2.85], "O105": [4.31, 1.65, 0.27], "Si176": [3.76, -2.08, 1.94], "O107": [3.77, -2.86, 0.52], "O199": [-1.58, -0.38, 4.31], "Si216": [-2.63, -4.61, 0.87], "Si96": [4.44, -2.58, -0.97], "O180": [-3.27, -2.35, 3.63], "O221": [-3.83, -3.81, 1.58], "Hf271": [-1.87, -2.62, 5.09], "O178": [-3.99, 0.9, 4.33], "Si201": [-4.39, -3.26, 2.97]}, "top, those over 0.1 Å from the start": {"H292": [0.0, 0.0, 0.0], "O290": [-0.38, 0.25, 0.89], "H291": [-0.19, -0.53, 1.48], "Si93": [1.5, -0.68, -1.13], "O98": [0.23, -1.85, -0.78], "Si196": [0.43, 1.68, 1.51], "Si82": [0.36, 0.92, -2.5], "O101": [-0.16, 2.68, 0.44], "O253": [0.34, -0.85, 2.96], "Si90": [-0.36, 2.86, -1.26], "O229": [2.01, 1.6, 1.84], "Si92": [-0.89, -2.91, -1.3], "O136": [-0.37, 1.65, 2.94], "H100": [-3.4, 0.0, -0.03], "Si270": [-0.32, 0.33, 3.86], "Si74": [-1.12, -0.32, -3.87], "Si131": [0.87, -2.37, 3.32], "O241": [-0.16, -3.35, 2.54], "Si146": [3.64, 1.22, 1.74], "Si87": [2.97, -1.75, -2.56], "O165": [2.38, -2.47, 2.75], "O105": [4.11, 1.81, 0.32], "Si176": [3.69, -2.01, 1.86], "O199": [-1.75, -0.24, 4.36], "Si96": [4.5, -2.7, -1.04], "O180": [-3.37, -2.25, 3.66], "O221": [-3.82, -3.68, 1.53], "Hf271": [-2.03, -2.51, 5.13], "O178": [-4.17, 0.98, 4.37], "Si201": [-4.44, -3.17, 2.92]}, "end, those over 0.1 Å from the start": {"H292": [2.15, -0.26, -0.13], "O290": [-0.12, 0.32, 0.62], "H291": [-0.07, -0.53, 1.06], "Si93": [1.34, -0.71, -1.28], "O98": [0.27, -1.89, -0.77], "Si196": [0.41, 1.62, 1.44], "Si82": [0.28, 1.02, -2.45], "O101": [-0.18, 2.78, 0.49], "O253": [0.36, -0.87, 2.92], "Si90": [-0.4, 2.94, -1.17], "O229": [2.01, 1.66, 1.81], "Si92": [-0.9, -2.92, -1.29], "O136": [-0.39, 1.62, 2.88], "H100": [-3.42, 0.01, 0.01], "Si270": [-0.32, 0.31, 3.8], "Si74": [-1.12, -0.31, -3.84], "O255": [3.7, -0.39, 1.8], "Si131": [0.86, -2.37, 3.3], "O241": [-0.14, -3.37, 2.52], "Si146": [3.61, 1.25, 1.76], "Si87": [2.95, -1.78, -2.57], "O165": [2.38, -2.49, 2.77], "O105": [4.12, 1.78, 0.32], "Si176": [3.68, -2.0, 1.89], "O107": [3.7, -2.76, 0.45], "O199": [-1.74, -0.26, 4.35], "Si96": [4.48, -2.69, -1.02], "O180": [-3.37, -2.26, 3.66], "O221": [-3.82, -3.68, 1.54], "Hf271": [-2.01, -2.5, 5.12], "O178": [-4.16, 0.99, 4.36], "Si201": [-4.44, -3.17, 2.93]}}, "other_routes_in_r²SCAN": ["Its top lies 0.02 eV over the given one's."], "run_times": ["r²SCAN relaxation in our DFT code (289 atoms): 183 s on 16 vCPUs (AMD EPYC).", "r²SCAN single point with a search for lower states in our DFT code, 5 runs (288 to 291 atoms): 187 to 571 s each on 32 vCPUs (AMD EPYC, Intel Xeon).", "sketches of the reaction's routes from a model of springs: 4 s on 2 vCPUs (AMD EPYC).", "searches for saddles and their ends with a learned potential, and not DFT (291 atoms): 95 s on one shared H100.", "r²SCAN single point in our DFT code, 2 runs (291 atoms): 102 to 113 s each on 16 vCPUs (AMD EPYC).", "r²SCAN relaxation of a reaction's end in our DFT code, 5 runs (288 to 291 atoms): 241 to 288 s each on 16 vCPUs (AMD EPYC).", "r²SCAN elastic band in our DFT code, 2 runs (291 atoms): 1,725 to 1,975 s each on 32 vCPUs (AMD EPYC).", "HSE06 relaxation in our DFT code (289 atoms): 627 s on 32 vCPUs (AMD EPYC).", "HSE06 single point with a search for lower states in our DFT code, 3 runs (288 to 291 atoms): 71 to 76 s each on one H200.", "HSE06 relaxation of a reaction's end in our DFT code, 2 runs (288 to 291 atoms): 25 to 33 s each on one H100.", "HSE06 relaxation of a reaction's end in our DFT code (291 atoms): 24 s on one H200.", "HSE06 elastic band in our DFT code (291 atoms): 351 s on one H200.", "HSE06 single point with a search for lower states in our DFT code, 2 runs (291 atoms): 75 to 76 s each on one H100.", "HISS single point with a search for lower states in our DFT code, 2 runs (288 to 291 atoms): 99 to 111 s each on one H100.", "HISS single point with a search for lower states in our DFT code, 3 runs (289 to 291 atoms): 99 to 122 s each on one H200.", "RPBE single point with a search for lower states in our DFT code, 5 runs (288 to 291 atoms): 129 to 201 s each on 32 vCPUs (AMD EPYC).", "r²SCAN+rVV10 single point with a search for lower states in our DFT code, 5 runs (288 to 291 atoms): 163 to 485 s each on 32 vCPUs (AMD EPYC).", "r²SCAN displacements of hydrogen in our DFT code, 3 runs (291 atoms): 406 to 497 s each on 16 vCPUs (AMD EPYC)."]}